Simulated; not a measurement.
{"material": "Tb on In₂AsP(110)", "family": "semiconductors under one contact", "design": {"semiconductor": "In2AsP", "face": "(110)", "contact": "Tb"}, "name": "Tb on In₂AsP(110)", "semiconductor": "In2AsP", "semiconductor_face": "(110)", "contact": "Tb", "contact_structure": "hcp", "contact_space_group": "P6_3/mmc", "spin": "none, so any magnetic order is left out", "terminating_element": null, "segregated_element": null, "method": "Periodic cells of alternating semiconductor and contact, each with two interfaces and its own orientation of the contact, which takes the strain. The learned potential PET-MAD chose each cell's endings and arrangement. Our DFT code then relaxed all but the semiconductor's middle in r²SCAN (PAW, 480 eV). A barrier joins r²SCAN's Fermi level to the bulk's HSE06 band edges through the electrostatic potential in that middle, with spin–orbit coupling in the valence edge. It and the interface energy are means of the cell's two interfaces. The interface energy is against the bulk semiconductor and the strained contact, whose strain energy is the learned potential's, at the chemical potentials given, which are in the middle of any range that is left free, and against the pure element for any added atoms. That with no reservoir has each cell at the potentials that favour it least, of those that the two crystals allow with the difference between the two mixed elements held as given. A relaxation has settled once its forces are under 0.12 eV/Å and the next step promises under 0.03 eV, or once they are under 0.35 eV/Å and two steps have gained under 0.03 eV.", "check_against_measurements": {"summary": "The calculated electron barriers were compared with 84 published values, for cleanly laid metals and a few silicides on 16 semiconductors, and their difference between two semiconductors under one contact was 0.42 eV off (root mean square), or 0.38 eV without two partly finished cases. Diamond, SiC, GaN and ZnO were then set aside, as their barriers had been 0.6 to 1.2 eV off in separate checks of changing the contact, and on the other eleven it was 0.30 eV off, against 0.58 eV for predicting none, with barriers that were 0.16 eV too low on average, and nearly 0.4 eV on ZnS, ZnTe and CdTe. The difference between two contacts on one III–V crystal was worse than predicting none, and so was that between two nitrides or other such compounds on Si or Ge. On Ge, counting a later comparison, six of the seven contacts that were calculated under 0.35 eV measure 0.49 to 0.60. The ordered alloys, InAs, GaSb, AlSb, AlP, BP, BAs, BeTe, CdSe, the polar faces of CdS, compound contacts on any of these but Si and Ge, hole barriers, interface energies and the effect of changing the face are unchecked.", "properties": {"electron barrier": {"bar": "missed, with an error in a change of 0.42 eV, against a bar of 0.40 and 1.50 for predicting no change, once two partly finished cases are counted", "least_change_taken_as_resolved": "0.45 eV"}}, "failed": {"a barrier's change between two contacts on one III–V crystal": "an error in a change of 0.22 eV, against a bar of 0.40 and 0.17 for predicting no change", "a barrier's change between two nitrides or other such compounds on Si or Ge": "an error in a change of 0.36 eV, against a bar of 0.40 and 0.26 for predicting no change"}}, "known_limit": "Where our DFT code holds a lanthanide's 4f shell in the core, it uses pslibrary's PAW files with an added f projector. That projector was set by agreement with VASP, so a repeat in VASP isn't wholly independent.", "notes": ["arsenic's chemical potential is against its layers as r²SCAN relaxed them, which lie much further apart than in grey arsenic", "the 4f electrons of Tb are held in the core, as for a trivalent atom", "every interface is clean and at 0 K; the search lets the outer 3 to 4 Å of each crystal mix, which for a reactive metal can take up most or all of the contact, as that may be only 11 Å thick", "the search is short and can miss the lowest arrangement, and the barriers have no image lowering or band bending", "the k-mesh is shifted to leave out the zone's centre, so states at a band's very edge aren't sampled; a negative barrier means that the Fermi level lies in the band, and its size is rough", "VASP supplied the band edges' small steps from the k-mesh to the true extrema, and the spin–orbit shift", "the learned potential was given Y in place of Tb", "the two mixed elements' chemical potentials differ as the energies of formation of InAs and InP do, or as nearly as the contact allows", "In₂AsP is an ordered crystal, which stands for the alloy with equal parts"], "caution": "Some of these results are doubtful; see the notes after them.", "electron_barrier_eV": -0.14, "hole_barrier_eV": 0.89, "hse06_band_gap_eV": 0.75, "interface_energy_J_per_m2": -3.45, "interface_energy_with_no_reservoir_J_per_m2": -3.35, "values_are": "means over the cells", "cells_without_a_result": 0, "barrier_standard_error_eV": 0.11, "barrier_standard_error_is": "from the difference between a cell's two interfaces", "chemical_potentials_against_the_elements_eV": {"In": -0.37, "As": -0.39, "P": -0.37, "Tb": 0.0}, "cells": [{"contact_face": "(0001)", "contact_strains_percent": [-5.1, -7.0], "area_angstrom2": 102.0, "formula": "As24In50P29Tb61", "electron_barrier_eV": -0.21, "hole_barrier_eV": 0.96, "interface_energy_J_per_m2": -3.6, "rough_electron_barriers_at_the_semiconductors_upper_and_lower_faces_from_the_field_in_its_middle_eV": [-0.4, -0.02], "depth_of_the_deepest_atom_whose_bonding_differs_from_the_bulks_angstrom": 4.2, "k_mesh": [4, 2, 1], "largest_force_eV_per_angstrom": 0.064, "relaxation_settled": true, "thickest_mixed_layer_angstrom": 9.3, "contact_atoms": 61, "contact_atoms_over_3.6_angstrom_from_the_semiconductors": 15, "structure_from_the_learned_potential": {"lattice_angstrom": [[0.0, 6.001, 0.0], [-16.992, 0.0, 0.0], [-3.466, -2.063, 44.485]], "species": ["P", "Tb", "Tb", "Tb", "Tb", "Tb", "Tb", "Tb", "Tb", "Tb", "P", "P", "P", "In", "Tb", "In", "Tb", "Tb", "Tb", "Tb", "In", "Tb", "P", "As", "In", "As", "As", "Tb", "In", "Tb", "Tb", "Tb", "In", "As", "In", "P", "P", "In", "In", "In", "P", "In", "P", "As", "As", "As", "As", "In", "In", "In", "In", "In", "P", "In", "P", "In", "P", "In", "P", "As", "As", "As", "As", "In", "In", "In", "In", "In", "P", "In", "P", "In", "P", "In", "P", "As", "As", "As", "As", "In", "In", "In", "In", "In", "P", "In", "P", "In", "P", "In", "P", "In", "In", "In", "In", "As", "As", "As", "As", "P", "In", "P", "P", "P", "In", "In", "In", "Tb", "Tb", "Tb", "In", "Tb", "As", "In", "Tb", "In", "As", "As", "As", "In", "Tb", "Tb", "Tb", "Tb", "Tb", "In", "Tb", "Tb", "Tb", "In", "P", "P", "Tb", "P", "P", "Tb", "Tb", "Tb", "Tb", "Tb", "Tb", "Tb", "Tb", "In", "Tb", "Tb", "Tb", "Tb", "Tb", "Tb", "Tb", "Tb", "Tb", "Tb", "Tb", "Tb", "Tb", "Tb", "Tb", "Tb", "Tb", "Tb", "Tb", "Tb"], "cartesian_positions_angstrom": [[-16.479, 2.27, -16.1], [-13.462, 1.877, -16.195], [-5.894, 2.049, -17.091], [-4.066, 5.229, -17.153], [-0.746, 5.706, -16.109], [-7.666, 4.956, -16.404], [-11.482, 4.946, -16.104], [-9.613, 2.019, -16.482], [-2.465, 2.429, -16.04], [-14.893, 4.576, -15.541], [-4.933, 3.69, -14.909], [-7.43, 1.196, -14.922], [-9.545, 3.964, -14.436], [-12.636, 0.549, -13.643], [-15.859, 1.368, -13.497], [-2.046, 0.361, -13.393], [-5.059, 0.506, -13.817], [-7.168, 3.442, -13.15], [-9.485, 0.544, -13.3], [-13.355, 3.608, -12.528], [-16.736, 4.42, -12.633], [-3.377, 3.471, -12.447], [-0.966, 2.186, -11.831], [-13.923, 0.872, -11.319], [-10.473, 3.95, -11.648], [-5.603, 5.154, -11.249], [-8.569, 2.014, -11.004], [-2.553, 0.536, -10.196], [-8.214, 5.204, -10.238], [-15.924, 2.322, -9.846], [-11.26, 1.066, -10.175], [-5.904, 1.962, -10.095], [-13.528, 4.529, -9.591], [-0.371, 4.791, -9.728], [-3.042, 3.589, -9.168], [-14.813, 1.595, -7.445], [-2.076, 1.61, -7.546], [-4.194, 5.903, -7.502], [-16.896, 0.072, -7.384], [-8.485, 0.073, -7.473], [-10.628, 1.614, -7.539], [-12.694, 6.071, -7.363], [-6.278, 1.499, -7.435], [-12.744, 4.501, -5.309], [-8.496, 4.501, -5.309], [-4.248, 4.501, -5.309], [-16.992, 4.501, -5.309], [-14.868, 2.953, -5.309], [-10.62, 2.953, -5.309], [-6.372, 2.953, -5.309], [-2.124, 2.953, -5.309], [-12.744, 0.047, -3.186], [-14.868, 1.5, -3.186], [-8.496, 0.047, -3.186], [-10.62, 1.5, -3.186], [-4.248, 0.047, -3.186], [-6.372, 1.5, -3.186], [-16.992, 0.047, -3.186], [-2.124, 1.5, -3.186], [-12.744, 4.501, -1.062], [-8.496, 4.501, -1.062], [-4.248, 4.501, -1.062], [-16.992, 4.501, -1.062], [-14.868, 2.953, -1.062], [-10.62, 2.953, -1.062], [-6.372, 2.953, -1.062], [-2.124, 2.953, -1.062], [-12.744, 0.047, 1.062], [-14.868, 1.5, 1.062], [-8.496, 0.047, 1.062], [-10.62, 1.5, 1.062], [-4.248, 0.047, 1.062], [-6.372, 1.5, 1.062], [-16.992, 0.047, 1.062], [-2.124, 1.5, 1.062], [-12.744, 4.501, 3.186], [-8.496, 4.501, 3.186], [-4.248, 4.501, 3.186], [-16.992, 4.501, 3.186], [-14.868, 2.953, 3.186], [-10.62, 2.953, 3.186], [-6.372, 2.953, 3.186], [-2.124, 2.953, 3.186], [-12.744, 0.047, 5.309], [-14.868, 1.5, 5.309], [-8.496, 0.047, 5.309], [-10.62, 1.5, 5.309], [-4.248, 0.047, 5.309], [-6.372, 1.5, 5.309], [-16.992, 0.047, 5.309], [-2.124, 1.5, 5.309], [-14.836, 2.945, 7.351], [-6.447, 2.968, 7.387], [-2.111, 2.999, 7.387], [-10.659, 2.916, 7.405], [0.046, 4.512, 7.525], [-4.29, 4.57, 7.566], [-12.733, 4.517, 7.468], [-8.556, 4.522, 7.48], [-14.716, 1.561, 9.488], [-4.252, 0.169, 9.82], [-6.55, 1.635, 9.616], [-2.23, 1.74, 9.594], [-10.568, 1.687, 9.62], [-12.541, -0.335, 9.895], [-16.241, 5.541, 9.923], [-8.625, -0.156, 9.754], [-12.766, 2.613, 11.166], [-4.397, 3.265, 10.308], [-16.958, 2.648, 10.899], [-1.785, 5.176, 11.672], [-8.518, 2.616, 11.513], [-15.099, 1.988, 12.96], [-14.694, 4.871, 12.522], [-5.481, 0.471, 12.9], [-8.644, -0.434, 12.678], [-5.737, 3.467, 12.799], [-10.75, 1.465, 13.075], [-2.838, 0.444, 13.878], [-17.158, 3.591, 13.995], [-3.265, 3.363, 14.338], [-13.068, 0.846, 14.482], [-11.044, 4.066, 14.265], [-17.051, 0.563, 14.631], [-7.258, 3.984, 15.122], [-6.374, 0.955, 16.122], [-14.367, 3.782, 15.542], [-9.544, 1.135, 15.638], [-3.339, 0.355, 16.65], [-14.952, 0.717, 16.946], [-12.152, 2.374, 16.694], [-9.573, 4.43, 16.55], [-17.276, 3.33, 17.14], [-3.028, 3.368, 17.187], [-17.725, 0.286, 17.592], [-11.955, -0.466, 17.729], [-5.541, 3.305, 18.21], [-8.121, -0.222, 18.521], [-10.204, 2.682, 18.76], [-2.378, 4.784, 19.691], [-13.752, 2.584, 19.145], [-15.879, -0.486, 19.605], [-1.807, 1.8, 19.788], [-4.959, 0.438, 19.398], [-6.806, -0.415, 21.652], [-4.934, 2.858, 21.585], [-10.38, -0.178, 21.192], [-8.314, 2.573, 21.476], [-13.72, -0.059, 22.108], [-11.942, 2.942, 22.024], [-17.317, -0.048, 22.697], [-15.672, 2.874, 22.105], [-3.66, 0.135, 22.778], [-2.056, 3.061, 23.071], [-6.614, 1.404, 24.565], [-5.175, -1.661, 24.964], [-10.033, 1.78, 24.596], [-8.524, -1.377, 24.218], [-13.496, 1.938, 25.108], [-11.766, -1.097, 24.871], [-16.933, 1.948, 25.56], [-15.237, -1.112, 25.293], [-3.448, 1.549, 25.965], [-1.857, -1.225, 25.885]]}, "structure_relaxed_in_r2scan": {"lattice_angstrom": [[0.0, 6.001, 0.0], [-16.992, 0.0, 0.0], [-3.261, -1.853, 44.297]], "species": ["P", "Tb", "Tb", "Tb", "Tb", "Tb", "Tb", "Tb", "Tb", "Tb", "P", "P", "P", "In", "Tb", "In", "Tb", "Tb", "Tb", "Tb", "In", "Tb", "P", "As", "In", "As", "As", "Tb", "In", "Tb", "Tb", "Tb", "In", "As", "In", "P", "P", "In", "In", "In", "P", "In", "P", "As", "As", "As", "As", "In", "In", "In", "In", "In", "P", "In", "P", "In", "P", "In", "P", "As", "As", "As", "As", "In", "In", "In", "In", "In", "P", "In", "P", "In", "P", "In", "P", "As", "As", "As", "As", "In", "In", "In", "In", "In", "P", "In", "P", "In", "P", "In", "P", "In", "In", "In", "In", "As", "As", "As", "As", "P", "In", "P", "P", "P", "In", "In", "In", "Tb", "Tb", "Tb", "In", "Tb", "As", "In", "Tb", "In", "As", "As", "As", "In", "Tb", "Tb", "Tb", "Tb", "Tb", "In", "Tb", "Tb", "Tb", "In", "P", "P", "Tb", "P", "P", "Tb", "Tb", "Tb", "Tb", "Tb", "Tb", "Tb", "Tb", "In", "Tb", "Tb", "Tb", "Tb", "Tb", "Tb", "Tb", "Tb", "Tb", "Tb", "Tb", "Tb", "Tb", "Tb", "Tb", "Tb", "Tb", "Tb", "Tb", "Tb"], "cartesian_positions_angstrom": [[-16.535, 2.401, -16.138], [-13.625, 1.704, -16.373], [-5.883, 2.207, -16.934], [-4.085, 5.238, -16.596], [-0.568, 5.538, -16.075], [-7.938, 5.078, -16.773], [-11.47, 4.86, -16.109], [-9.499, 2.004, -16.565], [-2.385, 2.287, -15.995], [-14.792, 4.504, -15.593], [-4.662, 3.288, -14.662], [-7.323, 1.024, -14.93], [-9.514, 3.875, -14.512], [-12.505, 0.99, -13.679], [-15.869, 1.415, -13.572], [-2.014, 0.273, -13.443], [-5.064, 0.66, -13.448], [-7.132, 3.474, -13.307], [-9.436, 0.52, -13.352], [-13.445, 3.946, -12.491], [-16.775, 4.424, -12.577], [-3.293, 3.527, -12.332], [-0.954, 2.126, -11.859], [-14.012, 0.698, -11.374], [-10.494, 3.934, -11.748], [-5.61, 5.074, -11.135], [-8.571, 2.058, -11.024], [-2.594, 0.494, -10.221], [-8.263, 5.208, -10.316], [-15.828, 2.304, -9.88], [-11.31, 1.115, -10.229], [-5.944, 2.234, -10.011], [-13.28, 4.32, -9.506], [-0.376, 4.765, -9.682], [-2.908, 3.555, -9.073], [-14.774, 1.594, -7.437], [-2.093, 1.576, -7.488], [-4.218, 5.884, -7.523], [-16.882, 0.091, -7.393], [-8.51, 0.036, -7.547], [-10.624, 1.627, -7.549], [-12.67, 6.06, -7.387], [-6.31, 1.476, -7.401], [-12.744, 4.501, -5.309], [-8.496, 4.501, -5.309], [-4.248, 4.501, -5.309], [-16.992, 4.501, -5.309], [-14.868, 2.953, -5.309], [-10.62, 2.953, -5.309], [-6.372, 2.953, -5.309], [-2.124, 2.953, -5.309], [-12.744, 0.047, -3.186], [-14.868, 1.5, -3.186], [-8.496, 0.047, -3.186], [-10.62, 1.5, -3.186], [-4.248, 0.047, -3.186], [-6.372, 1.5, -3.186], [-16.992, 0.047, -3.186], [-2.124, 1.5, -3.186], [-12.744, 4.501, -1.062], [-8.496, 4.501, -1.062], [-4.248, 4.501, -1.062], [-16.992, 4.501, -1.062], [-14.868, 2.953, -1.062], [-10.62, 2.953, -1.062], [-6.372, 2.953, -1.062], [-2.124, 2.953, -1.062], [-12.744, 0.047, 1.062], [-14.868, 1.5, 1.062], [-8.496, 0.047, 1.062], [-10.62, 1.5, 1.062], [-4.248, 0.047, 1.062], [-6.372, 1.5, 1.062], [-16.992, 0.047, 1.062], [-2.124, 1.5, 1.062], [-12.744, 4.501, 3.186], [-8.496, 4.501, 3.186], [-4.248, 4.501, 3.186], [-16.992, 4.501, 3.186], [-14.868, 2.953, 3.186], [-10.62, 2.953, 3.186], [-6.372, 2.953, 3.186], [-2.124, 2.953, 3.186], [-12.744, 0.047, 5.309], [-14.868, 1.5, 5.309], [-8.496, 0.047, 5.309], [-10.62, 1.5, 5.309], [-4.248, 0.047, 5.309], [-6.372, 1.5, 5.309], [-16.992, 0.047, 5.309], [-2.124, 1.5, 5.309], [-14.788, 2.96, 7.381], [-6.458, 2.97, 7.413], [-2.066, 2.975, 7.401], [-10.662, 2.915, 7.427], [0.058, 4.524, 7.504], [-4.261, 4.516, 7.544], [-12.712, 4.558, 7.474], [-8.56, 4.537, 7.466], [-14.73, 1.545, 9.484], [-4.226, 0.117, 9.76], [-6.514, 1.631, 9.623], [-2.084, 1.631, 9.569], [-10.6, 1.704, 9.654], [-12.604, -0.282, 9.908], [-16.77, 5.864, 9.824], [-8.646, -0.129, 9.751], [-12.861, 2.706, 11.232], [-4.284, 3.2, 10.336], [-16.842, 2.895, 10.838], [-2.0, 4.902, 11.862], [-8.51, 2.647, 11.495], [-15.146, 1.859, 12.903], [-14.774, 4.98, 12.403], [-5.579, 0.371, 12.766], [-8.76, -0.422, 12.688], [-5.787, 3.403, 12.774], [-10.79, 1.45, 13.091], [-3.002, 0.296, 13.953], [-17.284, 3.436, 13.948], [-3.456, 3.199, 14.44], [-13.135, 0.875, 14.586], [-11.034, 4.095, 14.401], [-17.132, 0.406, 14.59], [-7.267, 4.122, 15.182], [-6.333, 1.13, 15.934], [-14.41, 3.737, 15.361], [-9.538, 1.216, 15.623], [-3.453, 0.243, 16.734], [-15.074, 0.34, 16.929], [-12.074, 2.477, 16.705], [-9.507, 4.653, 16.632], [-17.304, 3.249, 17.075], [-3.058, 3.266, 17.261], [-17.793, 0.209, 17.532], [-11.954, -0.396, 17.784], [-5.558, 3.26, 18.369], [-7.85, -0.066, 18.493], [-10.043, 2.806, 18.675], [-2.397, 4.699, 19.621], [-13.871, 2.561, 18.892], [-16.019, -0.549, 19.672], [-1.736, 1.752, 19.734], [-4.873, 0.413, 19.617], [-6.808, -0.358, 21.904], [-4.946, 2.738, 21.945], [-10.233, -0.211, 21.194], [-8.328, 2.678, 21.58], [-13.62, -0.089, 21.772], [-12.008, 2.926, 21.688], [-17.207, -0.014, 22.764], [-15.614, 2.8, 21.951], [-3.471, -0.117, 22.631], [-1.819, 2.966, 22.914], [-6.792, 1.593, 24.721], [-5.309, -1.382, 25.106], [-10.173, 1.646, 24.327], [-8.593, -1.475, 24.541], [-13.49, 1.907, 24.771], [-11.772, -1.131, 24.421], [-16.858, 2.124, 25.431], [-15.088, -1.128, 25.045], [-3.36, 1.742, 25.609], [-1.881, -1.115, 25.609]]}}, {"contact_face": "(10-10)", "contact_strains_percent": [6.6, -7.0], "area_angstrom2": 102.0, "formula": "As26In50P28Tb49", "electron_barrier_eV": -0.08, "hole_barrier_eV": 0.83, "interface_energy_J_per_m2": -3.31, "rough_electron_barriers_at_the_semiconductors_upper_and_lower_faces_from_the_field_in_its_middle_eV": [-0.16, 0.01], "depth_of_the_deepest_atom_whose_bonding_differs_from_the_bulks_angstrom": 4.0, "k_mesh": [4, 2, 1], "largest_force_eV_per_angstrom": 0.194, "relaxation_settled": false, "thickest_mixed_layer_angstrom": 5.6, "contact_atoms": 49, "contact_atoms_over_3.6_angstrom_from_the_semiconductors": 11, "structure_from_the_learned_potential": {"lattice_angstrom": [[0.0, 6.001, 0.0], [-16.992, 0.0, 0.0], [-8.771, 0.274, 41.908]], "species": ["Tb", "Tb", "Tb", "Tb", "Tb", "P", "P", "In", "P", "In", "In", "Tb", "Tb", "Tb", "Tb", "P", "As", "Tb", "Tb", "Tb", "Tb", "Tb", "As", "As", "As", "As", "In", "In", "In", "In", "In", "P", "In", "P", "In", "In", "P", "P", "As", "As", "As", "As", "In", "In", "In", "In", "In", "P", "In", "P", "In", "P", "In", "P", "As", "As", "As", "As", "In", "In", "In", "In", "In", "P", "In", "P", "In", "P", "In", "P", "As", "As", "As", "As", "In", "In", "In", "In", "In", "P", "In", "P", "In", "P", "In", "P", "As", "In", "As", "In", "In", "In", "As", "As", "In", "P", "In", "In", "P", "P", "P", "In", "In", "Tb", "In", "As", "As", "Tb", "In", "Tb", "In", "Tb", "P", "As", "Tb", "In", "In", "Tb", "As", "Tb", "Tb", "Tb", "P", "Tb", "Tb", "P", "As", "In", "Tb", "P", "Tb", "Tb", "Tb", "Tb", "Tb", "Tb", "Tb", "Tb", "Tb", "Tb", "Tb", "Tb", "Tb", "Tb", "Tb", "Tb", "Tb", "Tb", "Tb", "Tb", "Tb", "Tb", "Tb"], "cartesian_positions_angstrom": [[-16.921, 0.635, -16.094], [-6.572, 2.64, -16.743], [-10.603, 2.711, -16.857], [-2.791, 2.201, -14.044], [-13.942, 2.131, -14.213], [-5.573, 1.982, -14.2], [-8.397, 4.923, -14.063], [0.13, 3.482, -14.527], [-11.18, 1.909, -14.215], [-2.35, -0.825, -14.638], [-14.355, -0.858, -14.796], [-5.631, 5.012, -14.09], [-8.404, 1.969, -13.872], [-11.181, 4.936, -13.984], [0.067, 2.149, -11.291], [-2.685, 2.036, -11.3], [-14.104, 2.066, -11.347], [-5.498, 1.957, -11.357], [-11.262, 1.878, -11.407], [-2.573, 5.137, -11.459], [-8.379, 5.009, -11.254], [-14.171, 5.135, -11.545], [-5.455, 4.987, -11.298], [-8.39, 1.973, -11.06], [-11.306, 4.927, -11.154], [-16.849, 5.078, -10.27], [-2.729, 3.417, -8.904], [-14.273, 3.465, -8.914], [-9.723, 3.465, -8.905], [-6.158, 4.182, -8.721], [-12.891, 5.896, -7.587], [-6.384, 1.724, -7.63], [-0.058, 5.957, -7.621], [-10.673, 1.452, -7.554], [-8.444, -0.015, -7.556], [-4.365, 6.03, -7.43], [-2.19, 1.427, -7.39], [-14.933, 1.514, -7.414], [-12.744, 4.501, -5.309], [-8.496, 4.501, -5.309], [-4.248, 4.501, -5.309], [-16.992, 4.501, -5.309], [-14.868, 2.953, -5.309], [-10.62, 2.953, -5.309], [-6.372, 2.953, -5.309], [-2.124, 2.953, -5.309], [-12.744, 0.047, -3.186], [-14.868, 1.5, -3.186], [-8.496, 0.047, -3.186], [-10.62, 1.5, -3.186], [-4.248, 0.047, -3.186], [-6.372, 1.5, -3.186], [-16.992, 0.047, -3.186], [-2.124, 1.5, -3.186], [-12.744, 4.501, -1.062], [-8.496, 4.501, -1.062], [-4.248, 4.501, -1.062], [-16.992, 4.501, -1.062], [-14.868, 2.953, -1.062], [-10.62, 2.953, -1.062], [-6.372, 2.953, -1.062], [-2.124, 2.953, -1.062], [-12.744, 0.047, 1.062], [-14.868, 1.5, 1.062], [-8.496, 0.047, 1.062], [-10.62, 1.5, 1.062], [-4.248, 0.047, 1.062], [-6.372, 1.5, 1.062], [-16.992, 0.047, 1.062], [-2.124, 1.5, 1.062], [-12.744, 4.501, 3.186], [-8.496, 4.501, 3.186], [-4.248, 4.501, 3.186], [-16.992, 4.501, 3.186], [-14.868, 2.953, 3.186], [-10.62, 2.953, 3.186], [-6.372, 2.953, 3.186], [-2.124, 2.953, 3.186], [-12.744, 0.047, 5.309], [-14.868, 1.5, 5.309], [-8.496, 0.047, 5.309], [-10.62, 1.5, 5.309], [-4.248, 0.047, 5.309], [-6.372, 1.5, 5.309], [-16.992, 0.047, 5.309], [-2.124, 1.5, 5.309], [-12.762, 4.355, 7.33], [-6.327, 2.958, 7.391], [-8.504, 4.435, 7.446], [-2.06, 2.994, 7.405], [-14.991, 2.928, 7.442], [-10.593, 2.861, 7.465], [-4.211, 4.495, 7.451], [0.001, 4.625, 7.531], [-13.042, 5.927, 9.319], [-6.316, 1.446, 9.434], [-8.42, 5.917, 9.588], [-4.117, 0.022, 9.575], [-10.733, 1.41, 9.578], [-2.119, 1.671, 9.575], [-14.921, 1.659, 9.66], [-0.033, 6.074, 9.785], [-9.137, 2.381, 11.432], [-12.958, 2.189, 11.657], [-3.209, 3.088, 11.608], [-12.971, 5.069, 11.8], [-7.873, 4.692, 12.121], [-6.31, 1.242, 12.072], [-0.638, 4.75, 12.262], [-0.428, 1.76, 12.879], [-3.372, 6.029, 12.464], [-10.596, 5.38, 13.265], [-10.784, 2.299, 13.419], [-14.758, 2.059, 13.919], [-14.688, 5.083, 14.054], [-5.288, 4.211, 13.977], [-7.633, 5.822, 14.897], [-8.38, 2.729, 14.863], [-1.762, 2.052, 15.683], [-1.788, 4.93, 15.181], [-4.517, 1.346, 15.271], [-12.335, 2.119, 15.576], [-12.244, 5.19, 15.494], [-16.094, 2.244, 16.409], [-10.047, 5.33, 17.131], [-6.623, 1.628, 17.004], [-9.987, 2.378, 17.196], [-16.247, 5.232, 17.014], [-6.266, 4.405, 17.454], [-3.686, 5.467, 17.204], [-13.419, 4.639, 17.902], [-14.851, 1.144, 19.56], [-1.402, 0.622, 18.741], [-4.874, 1.218, 19.052], [-8.19, 1.366, 19.278], [-11.53, 2.156, 19.45], [-2.39, 3.565, 18.601], [-16.163, 4.054, 19.858], [-15.198, 5.52, 22.818], [-1.776, 5.016, 21.989], [-5.237, 4.472, 21.14], [-8.69, 4.296, 21.21], [-12.158, 5.297, 21.117], [-17.103, 2.083, 22.304], [-3.377, 1.917, 21.88], [-6.777, 1.151, 22.497], [-10.054, 1.259, 22.558], [-13.461, 2.568, 22.316], [-17.526, 5.948, 25.195], [-4.208, 5.975, 24.579], [-6.94, 3.912, 24.404], [-10.59, 3.953, 24.394], [-12.696, 6.552, 24.872]]}, "structure_relaxed_in_r2scan": {"lattice_angstrom": [[0.0, 6.001, 0.0], [-16.992, 0.0, 0.0], [-9.483, 0.97, 41.809]], "species": ["Tb", "Tb", "Tb", "Tb", "Tb", "P", "P", "In", "P", "In", "In", "Tb", "Tb", "Tb", "Tb", "P", "As", "Tb", "Tb", "Tb", "Tb", "Tb", "As", "As", "As", "As", "In", "In", "In", "In", "In", "P", "In", "P", "In", "In", "P", "P", "As", "As", "As", "As", "In", "In", "In", "In", "In", "P", "In", "P", "In", "P", "In", "P", "As", "As", "As", "As", "In", "In", "In", "In", "In", "P", "In", "P", "In", "P", "In", "P", "As", "As", "As", "As", "In", "In", "In", "In", "In", "P", "In", "P", "In", "P", "In", "P", "As", "In", "As", "In", "In", "In", "As", "As", "In", "P", "In", "In", "P", "P", "P", "In", "In", "Tb", "In", "As", "As", "Tb", "In", "Tb", "In", "Tb", "P", "As", "Tb", "In", "In", "Tb", "As", "Tb", "Tb", "Tb", "P", "Tb", "Tb", "P", "As", "In", "Tb", "P", "Tb", "Tb", "Tb", "Tb", "Tb", "Tb", "Tb", "Tb", "Tb", "Tb", "Tb", "Tb", "Tb", "Tb", "Tb", "Tb", "Tb", "Tb", "Tb", "Tb", "Tb", "Tb", "Tb"], "cartesian_positions_angstrom": [[-17.009, 0.466, -16.027], [-5.969, 2.739, -16.652], [-11.004, 2.255, -16.585], [-2.948, 2.215, -13.961], [-14.007, 2.043, -14.114], [-5.683, 2.029, -13.976], [-8.464, 5.023, -13.968], [0.063, 3.346, -14.478], [-11.275, 1.957, -13.898], [-2.364, -0.832, -14.35], [-14.379, -0.959, -14.822], [-5.722, 5.09, -13.941], [-8.485, 2.037, -13.878], [-11.224, 4.969, -13.976], [-0.083, 2.115, -11.295], [-2.852, 2.07, -11.197], [-14.228, 2.003, -11.293], [-5.684, 2.022, -11.112], [-11.329, 1.964, -11.117], [-2.795, 5.172, -11.218], [-8.513, 5.012, -11.193], [-14.288, 5.06, -11.444], [-5.64, 5.047, -11.119], [-8.508, 2.024, -11.037], [-11.416, 4.988, -11.151], [-17.003, 5.108, -10.26], [-2.698, 3.376, -8.787], [-14.345, 3.446, -8.828], [-10.515, 4.301, -8.575], [-6.484, 4.308, -8.524], [-12.66, 5.967, -7.518], [-6.278, 1.774, -7.748], [0.025, 5.954, -7.629], [-10.695, 1.793, -7.731], [-8.503, 0.291, -7.674], [-4.304, 5.954, -7.523], [-2.136, 1.379, -7.329], [-14.834, 1.413, -7.36], [-12.744, 4.501, -5.309], [-8.496, 4.501, -5.309], [-4.248, 4.501, -5.309], [-16.992, 4.501, -5.309], [-14.868, 2.953, -5.309], [-10.62, 2.953, -5.309], [-6.372, 2.953, -5.309], [-2.124, 2.953, -5.309], [-12.744, 0.047, -3.186], [-14.868, 1.5, -3.186], [-8.496, 0.047, -3.186], [-10.62, 1.5, -3.186], [-4.248, 0.047, -3.186], [-6.372, 1.5, -3.186], [-16.992, 0.047, -3.186], [-2.124, 1.5, -3.186], [-12.744, 4.501, -1.062], [-8.496, 4.501, -1.062], [-4.248, 4.501, -1.062], [-16.992, 4.501, -1.062], [-14.868, 2.953, -1.062], [-10.62, 2.953, -1.062], [-6.372, 2.953, -1.062], [-2.124, 2.953, -1.062], [-12.744, 0.047, 1.062], [-14.868, 1.5, 1.062], [-8.496, 0.047, 1.062], [-10.62, 1.5, 1.062], [-4.248, 0.047, 1.062], [-6.372, 1.5, 1.062], [-16.992, 0.047, 1.062], [-2.124, 1.5, 1.062], [-12.744, 4.501, 3.186], [-8.496, 4.501, 3.186], [-4.248, 4.501, 3.186], [-16.992, 4.501, 3.186], [-14.868, 2.953, 3.186], [-10.62, 2.953, 3.186], [-6.372, 2.953, 3.186], [-2.124, 2.953, 3.186], [-12.744, 0.047, 5.309], [-14.868, 1.5, 5.309], [-8.496, 0.047, 5.309], [-10.62, 1.5, 5.309], [-4.248, 0.047, 5.309], [-6.372, 1.5, 5.309], [-16.992, 0.047, 5.309], [-2.124, 1.5, 5.309], [-12.783, 4.399, 7.346], [-6.324, 2.941, 7.416], [-8.495, 4.443, 7.431], [-2.098, 2.935, 7.446], [-14.98, 2.916, 7.464], [-10.613, 2.905, 7.464], [-4.217, 4.492, 7.44], [-0.03, 4.563, 7.477], [-12.967, 5.998, 9.34], [-6.318, 1.443, 9.472], [-8.519, 5.998, 9.528], [-4.14, -0.084, 9.65], [-10.717, 1.503, 9.598], [-2.139, 1.622, 9.635], [-14.962, 1.638, 9.67], [-0.013, 5.97, 9.706], [-9.107, 2.346, 11.626], [-12.933, 2.229, 11.669], [-3.288, 3.224, 11.472], [-13.021, 5.103, 11.798], [-8.269, 4.909, 12.014], [-6.383, 1.032, 12.09], [-0.686, 4.746, 12.24], [-0.344, 1.752, 12.444], [-3.364, 6.123, 12.56], [-10.751, 5.359, 13.411], [-10.87, 2.332, 13.526], [-14.809, 2.07, 13.833], [-14.765, 5.07, 14.042], [-5.276, 4.226, 14.194], [-7.728, 5.756, 14.914], [-8.493, 2.658, 15.045], [-1.806, 1.782, 15.141], [-1.967, 4.693, 15.101], [-4.643, 1.344, 15.359], [-12.494, 2.206, 15.668], [-12.407, 5.232, 15.649], [-16.239, 2.01, 16.183], [-10.15, 5.32, 17.32], [-6.756, 1.531, 17.118], [-10.21, 2.354, 17.303], [-16.621, 4.934, 17.132], [-6.323, 4.317, 17.463], [-3.817, 5.389, 17.094], [-13.737, 4.982, 18.037], [-15.322, 1.735, 19.416], [-1.76, 0.97, 18.235], [-4.964, 0.963, 19.2], [-8.338, 1.831, 19.392], [-11.866, 2.645, 19.58], [-2.769, 3.914, 19.109], [-16.574, 4.607, 20.187], [-15.872, 6.543, 22.741], [-2.561, 6.066, 21.695], [-6.509, 4.891, 21.005], [-9.635, 4.76, 21.338], [-12.872, 5.917, 21.197], [-17.97, 3.039, 22.692], [-4.331, 3.023, 21.986], [-7.369, 1.622, 22.634], [-10.644, 1.679, 22.669], [-14.047, 3.229, 22.198], [-18.278, 6.108, 25.051], [-4.908, 6.212, 24.315], [-7.781, 4.366, 24.384], [-11.419, 4.466, 24.442], [-13.355, 6.99, 24.863]]}}], "notes_on_the_results": {"notes": ["the relaxation of cell 2 stopped before it had settled, so those values aren't a fully relaxed interface's", "at electron barriers under 0.10 eV the Fermi level is inside r²SCAN's own conduction band, whose electrons may hold the barrier up", "in all of its cells the two crystals have mixed, so the interface isn't abrupt: the barrier there is that of the mixed layer found, and not of the contact's own crystal and face, and the interface energy includes the heat of that reaction, as far as this thin cell and short search let it go", "the search could add or remove atoms at the chemical potentials given, as if from a reservoir, and the interface energy includes what that gained; had the two crystals been their only source, with pure elements left over or the alloy's proportions shifted, the same cells would give −3.35 J/m², or less if those elements reacted in turn", "in cells 1 and 2 the thin contact has sheared, changed its structure or lost its order, as most atoms in its middle have left its crystal's sites, and the interface energy includes what that gained"]}, "run_times": ["structure search with the learned potential PET-MAD, 2 runs (153 to 164 atoms): 557 to 740 s each on 16 vCPUs (AMD EPYC, Intel Xeon).", "r²SCAN relaxation in our DFT code (164 atoms): 1,085 s on 60 vCPUs (AMD EPYC).", "r²SCAN single point in our DFT code (164 atoms): 436 s on 60 vCPUs (AMD EPYC).", "r²SCAN relaxation in our DFT code (153 atoms): 1,785 s on 16 vCPUs (AMD EPYC).", "r²SCAN single point in our DFT code (153 atoms): 334 s on 60 vCPUs (Intel Xeon)."]}